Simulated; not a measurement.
{"film": "amorphous In–Ga–Zn oxide (In:Ga:Zn = 1:1:2)", "defect": "an oxygen vacancy", "method": "Plane-wave PAW DFT in VASP 6.6.1, with the potentials In_d, Ga_d_GW, Zn, O and H, at 450 eV, in a periodic amorphous cell of about 72 metal atoms, made self-consistent at the one k-point (¼, ¼, ¼). Each run begins with a rough one in PBEsol, which in a charged cell gives a BRMIX warning, as it starts from neutral atoms. Every run is a single point at a structure that r²SCAN relaxed in our DFT code, in a cell that a learned potential had quenched. A defect's structure is a minimum from a search about one site. It needn't be the lowest there, nor its charge the stable one. The cell has one defect for about 100 O, and a uniform background cancels any charge. Its O are matched to the perfect film's by the least movement, which also names any vacant site, and a distance from the defect is from the nearest of that site and its H. r²SCAN and LAK are meta-GGAs, and HSE06 is a screened hybrid. A shift is a core electron's binding energy, as XPS sees it, less its element's mean in the perfect cell. An initial-state shift has no hole, and is that of the depth of r²SCAN's 1s level, for the metals too. A shift with the hole comes from the cost in total energy of taking an electron from one atom's O 1s, In 3d, Ga 2p or Zn 2p shell and out of the cell, while the valence electrons relax, without spin, and the atoms and the other core electrons are held. That cost less the 1s level's depth is set against its mean over eight O, or two atoms of that metal, drawn at random from the perfect cell, and the difference is added to the initial-state shift. A defect's cell is aligned with the perfect one on the levels of the half of the atoms that lie furthest from the defect. The atoms described are any hydroxyl's O, the nearest metal to any H on metal and, where electrons are trapped, the nearby metal or pair of metals whose spheres gain most s electrons in r²SCAN. Beside an H, those must also match the metals that hold the electrons in our DFT code. If that leaves no O or no metal, the most changed one is added, which is that within 4 Å whose 1s level the defect moves most, up or down. In, Ga and Zn count as bonded to O within 2.65, 2.35 and 2.5 Å, and to H within 2.45, 2.2 and 2.25, and H to O within 1.3.", "film's_making": "The film is modelled by 8 cubic, periodic and stoichiometric cells of 162 atoms, with no surface and no hydrogen of their own. A learned potential cooled each from a melt, at 30 K/ps from 1,900 to 700 K, at no pressure. Most compositions were cooled more slowly, but those like this one then tend to crystallise. r²SCAN relaxed the cells to zero pressure, though a cube keeps a shear stress of about 1 GPa, and aged them: it put a vacancy (neutral, and +2) or a proton at each O, or a hydride beside each metal atom, relaxed, undid that and relaxed again, and kept any form that was over 0.04 eV lower with no O–O or metal–metal bond. A wider search can still find lower ones. A sputtered or ALD film isn't made so, and its structure may differ.", "known_errors": "An initial-state shift can have the wrong sign beside a defect: in our first 450 or so defects, r²SCAN's hole added 0.4 to 1.0 eV at a hydroxyl, and took 0.3 to 1.0 eV from a metal with trapped electrons, 0.2 ± 0.1 from a hydride's metal and 0.1 ± 0.2 from an O beside a vacancy. Beside a charged defect that was alone, with no free carriers, the shifts would be roughly 0.2 eV higher for each positive charge and lower for each negative one, which can be 100% of them, and that isn't added. The few drawn atoms leave the zero of the shifts with a hole unsure by about 0.04 eV, or 8% of a shift of 0.5 eV. In five defects' cells, a cutoff of 600 eV or four k-points moved r²SCAN's shifts by at most 0.01 eV, or 2% of their mean size. Between gases, such shifts were within about 5% of those of PySCF with all electrons, though each metal had only two or three gases. No larger cell was tried, and no second code has repeated a film.", "lab_check": "Against hydroxyls' measured O 1s shifts in eight crystalline hydroxides and oxyhydroxides, r²SCAN's were 14% (0.16 eV) off on average, mostly too small, which passes our bar of 25%. LAK's and HSE06's were 12% off. In amorphous InGaZnO₄, ZnGa₂O₄ and ZnAl₂O₄, seven separations of O 1s from a metal's line, less the same in that metal's own oxide, were 92% (0.23 eV) off in r²SCAN, which misses that bar, though the sources themselves scatter by 0.1 to 0.3 eV. The shifts of metal–metal bonds in GaSe and InSe had the right sign and were 33% too small, but are too few for a test. No shift at a vacancy or a hydride was checked.", "series": "XPS shifts: oxygen vacancies in amorphous In–Ga–Zn oxide (In:Ga:Zn = 1:1:2)", "cell": {"name": "cell 7, site 108", "atoms_with_no_defect": "In18 Ga18 Zn36 O90", "side_Å": 12.91, "film's_density_g/cm³": 5.67}, "charge": "0", "metals_about_the_vacant_site_in_the_perfect_film": "GaZn2", "atoms_within_4_Å_of_the_defect_or_described_below,_by_their_numbers_in_this_cell,_xyz_in_Å": "the vacant site: 0.00 0.00 0.00; Zn 52: 0.17 1.53 -0.45; Ga 35: 0.09 -0.89 -1.35; Zn 58: -1.31 0.61 1.51; O 85: -0.41 2.40 1.33; O 153: -0.94 -2.45 -1.18; O 120: -1.41 2.11 -1.46; O 90: -0.67 -0.22 -2.99; O 84: 1.66 -1.76 -2.06; O 86: 1.72 2.66 -0.80; O 110: -2.82 -0.93 1.38; O 101: 1.56 -1.54 2.45; Zn 67: -2.20 -2.44 0.33; Ga 18: -2.14 0.76 -2.43; O 160: -0.94 -0.47 3.17; Zn 48: 2.72 -2.00 0.96; O 143: 3.50 -0.46 0.09; Ga 21: -0.10 -2.15 2.83; O 106: -3.30 -0.24 -1.40; Zn 51: 1.49 0.10 3.32; O 72: -3.01 1.66 1.43; O 140: -1.15 -3.23 1.79; In 5: 3.51 1.52 -0.90", "about_this_form": ["The perfect film here is a lower form of the cell, to which the search for this defect led, though the drawn atoms are the first form's.", "The film doesn't go back once this defect is undone, so its changes include a lasting rearrangement."], "atoms": [{"line": "O 1s of atom 90", "is": "the most changed O within 4 Å", "neighbours_(and_how_many_O_each_metal_has)": "Ga at 1.85 Å (4 O), Zn at 1.90 Å (4 O), Ga at 1.93 Å (3 O)", "from_the_defect_Å": 3.07, "in_the_perfect_film": "Ga at 1.87 Å (4 O), Ga at 1.87 Å (4 O), Zn at 1.92 Å (4 O)", "moved_from_there_Å": 0.1, "initial-state_shift_in_r²SCAN_eV": -0.06, "of_which_the_change_from_the_perfect_film_eV": -0.25, "shift_with_the_hole_eV": {"r²SCAN": -0.02, "LAK": 0.0, "HSE06": -0.04}}, {"line": "Ga 2p of atom 35", "is": "a metal with a share of the trapped electrons", "neighbours": "O at 1.87, 1.93 and 1.93 Å; nearest metal Zn at 2.58 Å", "from_the_defect_Å": 1.62, "in_the_perfect_film": "O at 1.82, 1.83, 1.87 and 1.89 Å; nearest metal Ga at 3.00 Å", "moved_from_there_Å": 0.26, "s_electrons_gained_in_r²SCAN": 0.1, "initial-state_shift_in_r²SCAN_eV": 0.12, "of_which_the_change_from_the_perfect_film_eV": 0.23, "shift_with_the_hole_eV": {"r²SCAN": -0.53, "LAK": -0.52, "HSE06": -0.58}}], "other_atoms_within_4_Å": {"columns": "the atom (and its neighbours), its distance from the defect in Å, its initial-state shift in r²SCAN, and the change in that from the perfect film, in eV", "rows": ["Zn 52 (3 O, was 4 O) 1.60 0.49 0.94", "Zn 58 (4 O) 2.09 0.61 0.57", "O 85 (InZn3) 2.78 0.12 0.19", "O 153 (InGaZn) 2.88 -0.30 -0.08", "O 120 (GaZn2) 2.93 -0.38 -0.08", "O 84 (InGa2) 3.18 0.32 -0.19", "O 86 (InGaZn) 3.27 -0.10 -0.06", "O 110 (InGaZn2) 3.27 -0.15 -0.05", "O 101 (GaZn2) 3.29 0.01 0.23", "Zn 67 (4 O) 3.30 -0.37 -0.33", "Ga 18 (4 O) 3.33 -0.17 -0.17", "O 160 (Ga2Zn2, was Ga2Zn) 3.34 0.34 0.01", "Zn 48 (4 O) 3.51 -0.26 -0.03", "O 143 (In2Zn) 3.53 -0.81 -0.03", "Ga 21 (4 O) 3.55 -0.04 0.17", "O 106 (InGaZn) 3.59 -0.03 -0.25", "Zn 51 (4 O) 3.64 0.37 0.44", "O 72 (In2Zn2) 3.72 -0.33 -0.17", "O 140 (GaZn2) 3.87 -0.14 0.20", "In 5 (6 O) 3.93 -0.22 -0.03"]}, "initial-state_shifts_in_r²SCAN_of_the_cell's_89_O": {"mean_change_from_the_perfect_film_of_the_13_within_4_Å_eV": -0.04, "greatest_eV": {"here": 0.65, "at_the_same_sites_in_the_perfect_film": 0.7}, "number_over_+0.8_eV": {"here": 0, "at_the_same_sites_in_the_perfect_film": 0}}, "mean_seconds_for_one_hole_on_16_vCPUs,_with_the_last_two_starting_from_r²SCAN's_orbitals": {"the start in PBEsol": 277, "r²SCAN": 428, "LAK": 456, "HSE06": 2788}, "run_times": ["r²SCAN ground state, with core levels and field gradients, in VASP, 2 runs (161 to 162 atoms): 584 to 1,177 s each on 16 vCPUs (AMD EPYC).", "single points with a core hole in r²SCAN, then LAK, then HSE06, in VASP, 2 runs (161 atoms): 3,318 to 4,584 s each on 16 vCPUs (Intel Xeon).", "LAK ground state, with core levels and field gradients, in VASP (161 atoms): 578 s on 16 vCPUs (AMD EPYC).", "HSE06 ground state, with core levels and field gradients, in VASP (161 atoms): 3,862 s on 16 vCPUs (AMD EPYC)."]}